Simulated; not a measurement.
{"formula": "CmPoCl", "space_group": "Pnma", "property": "electric field gradients and quadrupole couplings", "method": {"name": "r²SCAN+rVV10", "program": "dft", "known_error": "In our tests on 74 crystals, none a known magnet or with a U, 83 quadrupole couplings lay typically 10% from the measured ones, but small ones can be far off, and in four salts with nearly degenerate d orbitals Fe's Mössbauer splittings were mostly 1.6 to 3 times too large."}, "notes": ["The gradients are for atoms at rest. Vzz is the tensor's principal value of largest size. A coupling is the size of eQVzz/h, for the isotope's tabulated quadrupole moment Q (Stone, IAEA, INDC(NDS)-0833, 2021).", "Spin–orbit coupling is left out, which can move the gradients at and beside Cm and Po. In our tests it moved some heavy elements' by next to nothing, and Bi's in Bi₂Se₃ by over half.", "We haven't compared a gradient at Po with measurement, so the known error doesn't cover it.", "The gradients are those of the magnetic state, whose order, uneven filling of the orbitals or slight distortion can give a site a gradient or an asymmetry that the structure's symmetry forbids. Where it makes a site's atoms differ, the largest is given. An NQR line leaves out the hyperfine field of that order, which would split it.", "The remaining notes are on the crystal's structure and ground state.", "Nearly all the compounds of Cm and Po from which the hull is built are copies of like elements' compounds, so a missing competing phase is likelier than usual.", "The ground state's band edges weren't searched for again with spin–orbit coupling, so its gap with that may be too wide. The ground state's two gaps alone don't show whether spin–orbit coupling has inverted the bands.", "Without spin–orbit coupling, the gap in r²SCAN+rVV10 of a compound of Pb, Bi or Po can be far wider than the real one, as it is in PbTe and Bi₂Te₃.", "With spin–orbit coupling a gap in r²SCAN+rVV10 is usually too narrow, unless the bands are inverted, so it needn't be nearer the real one than the gap without.", "r²SCAN+rVV10 can choose the wrong magnetic order, or give one to a crystal that really has none."], "values": {"sites": {"Cm": {"Vzz_1e21_V_per_m2": null}, "Po": {"Vzz_1e21_V_per_m2": -14.2, "asymmetry": 0.23}, "Cl": {"Vzz_1e21_V_per_m2": 3.29, "asymmetry": 0.47, "Vzz_axis": "at 49° to its shortest bond (to Cm)", "isotope": "35Cl", "quadrupole_coupling_size_MHz": 6.5, "highest_NQR_line_MHz": 3.37}}}, "structure": {"cell": {"a": 7.89, "b": 4.437, "c": 9.438}, "sites": [["Cm", "4c", 0.2298, 0.25, 0.1302], ["Po", "4c", 0.4631, 0.25, 0.8343], ["Cl", "4c", 0.3651, 0.25, 0.442]], "relaxed_in": "r²SCAN+rVV10", "starting_structure": "a guess, made by putting other elements into another crystal's structure, with its cell estimated from like compounds, by learned potentials and a fit to DFT's volumes"}, "ground_state": {"method": "r²SCAN+rVV10", "program": "dft", "energy_above_hull_meV_per_atom": 16, "magnetic_order": "antiferromagnetic"}, "notes_on_the_results": {"notes": ["In 10²¹ V/m², Vzz comes out as +11.0 (asymmetry 0.22) at Cm. That isn't given as a value, since the f shell may be partly filled, and this calculation can't be relied on for which of its orbitals are filled.", "By Löwdin's projections, Cl's p orbital along the axis of Vzz holds 1.76 electrons, and the two across it 1.81 each on average. These counts move charge from anions to cations, so they compare only between sites with like neighbours, and to about 0.03 electron. In our tests an imbalance of under 0.2 electron followed the gradient poorly.", "The remaining notes are on the crystal's structure and ground state.", "The crystal lies 16 meV per atom above another structure of this formula, one built by analogy in space group P4/nmm."]}, "run_times": {"this_property": ["r²SCAN+rVV10 single point with electric field gradients (24 atoms, 72 k-points, spin-polarised): 2.0 min on 16 vCPUs (Intel Xeon).", "r²SCAN+rVV10 single point (24 atoms, 72 k-points, spin-polarised): 5.3 min on 16 vCPUs (Intel Xeon).", "Together these used 1.9 vCPU-hours."]}}